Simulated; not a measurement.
{"material": "PdTe₂ on 6H-SiC(0001)", "family": "contacts to silicon carbide", "design": {"semiconductor": "6H-SiC", "face": "(0001)", "contact": "PdTe2"}, "name": "PdTe₂ on 6H-SiC(0001)", "semiconductor": "6H-SiC", "semiconductor_face": "(0001)", "contact": "PdTe2", "contact_structure": "relaxed from COD 2004955", "contact_space_group": "P-3m1", "spin": "none, so any magnetic order is left out", "terminating_element": null, "segregated_element": null, "method": "Periodic cells of alternating semiconductor and contact, each with two interfaces and its own orientation of the contact, which takes the strain. The learned potential PET-MAD chose each cell's endings and arrangement. Our DFT code then relaxed all but the semiconductor's middle in r²SCAN (PAW, 480 eV). A barrier joins r²SCAN's Fermi level to the bulk's HSE06 band edges through the electrostatic potential in that middle, with spin–orbit coupling in the valence edge. It is the named face's, and the interface energy is the mean of that face's and the opposite one's. The interface energy is against the bulk semiconductor and the strained contact, whose strain energy is the learned potential's, at the chemical potentials given, which are in the middle of any range that is left free, and against the pure element for any added atoms. That with no reservoir has each cell at the potentials that favour it least, of those that the two crystals allow. A relaxation has settled once its forces are under 0.12 eV/Å and the next step promises under 0.03 eV, or once they are under 0.35 eV/Å and two steps have gained under 0.03 eV.", "check_against_measurements": {"summary": "This method failed its comparison with measurements on such contacts. Against 8 published barriers of cleanly laid or reacted contacts on bare 6H-SiC, it was 0.39 eV off (root mean square), and 0.18 eV too high on average. Seven more, on oxygen-covered 3C-SiC, were 0.71 eV too low. Over all 15, the difference between two contacts was 0.51 eV off, which is worse than the 0.41 eV of predicting none, and had the right sign in only 12 of 23 pairs that differ by 0.2 eV or more. Most compounds, and interface energies, are unchecked. The calculated gaps are 0.11 to 0.14 eV under the measured ones in Hara's thesis (Kyoto University). So these values are this method's, and aren't known to be a real contact's.", "properties": {}}, "notes": ["on this polar face the barrier is rough, as the potential's slope in the semiconductor's middle is followed in a straight line to the face", "every interface is clean and at 0 K; the search lets the outer 3 to 4 Å of each crystal mix, which for a reactive metal can take up most or all of the contact, as that may be only 11 Å thick", "the search is short and can miss the lowest arrangement, and the barriers have no image lowering or band bending", "the k-mesh is shifted to leave out the zone's centre, so states at a band's very edge aren't sampled; a negative barrier means that the Fermi level lies in the band, and its size is rough", "VASP supplied the band edges' small steps from the k-mesh to the true extrema, and the spin–orbit shift", "the search could add or remove outer atoms, so the element that meets the contact needn't be the one that usually ends this face"], "electron_barrier_eV": 0.9, "hole_barrier_eV": 2.0, "hse06_band_gap_eV": 2.91, "interface_energy_J_per_m2": 1.18, "interface_energy_with_no_reservoir_J_per_m2": 1.83, "values_are": "means over the cells", "cells_without_a_result": 0, "barrier_standard_error_eV": 0.19, "barrier_standard_error_is": "from the 0.27 eV by which such a contact's cells usually scatter", "chemical_potentials_against_the_elements_eV": {"Si": -0.36, "C": -0.36, "Pd": -0.51, "Te": -0.25}, "cells": [{"contact_face": "(0001)", "contact_strains_percent": [-0.0, -0.0], "area_angstrom2": 57.4, "formula": "C63Pd16Si70Te24", "electron_barrier_eV": 0.8, "hole_barrier_eV": 2.11, "interface_energy_J_per_m2": 1.04, "rough_electron_barrier_at_the_opposite_face_eV": 0.97, "k_mesh": [4, 4, 1], "largest_force_eV_per_angstrom": 0.054, "relaxation_settled": true, "thickest_mixed_layer_angstrom": 0.0, "contact_atoms": 40, "contact_atoms_over_3.6_angstrom_from_the_semiconductors": 24, "structure_from_the_learned_potential": {"lattice_angstrom": [[-1.538, 7.993, 0.0], [-6.153, -5.329, 0.0], [-0.982, 0.037, 41.911]], "species": ["Te", "Te", "Te", "Te", "Pd", "Pd", "Pd", "Pd", "Pd", "Si", "Si", "Si", "Si", "Si", "Si", "Si", "C", "C", "C", "C", "C", "C", "C", "Si", "Si", "Si", "Si", "Si", "Si", "Si", "C", "C", "C", "C", "C", "C", "C", "Si", "Si", "Si", "Si", "Si", "Si", "Si", "C", "C", "C", "C", "C", "C", "C", "Si", "Si", "Si", "Si", "Si", "Si", "Si", "C", "C", "C", "C", "C", "C", "C", "Si", "Si", "Si", "Si", "Si", "Si", "Si", "C", "C", "C", "C", "C", "C", "C", "Si", "Si", "Si", "Si", "Si", "Si", "Si", "C", "C", "C", "C", "C", "C", "C", "Si", "Si", "Si", "Si", "Si", "Si", "Si", "C", "C", "C", "C", "C", "C", "C", "Si", "Si", "Si", "Si", "Si", "Si", "Si", "C", "C", "C", "C", "C", "C", "C", "Si", "Si", "Si", "Si", "Si", "Si", "Si", "C", "C", "C", "C", "C", "C", "C", "Si", "Si", "Si", "Si", "Si", "Si", "Si", "Pd", "Pd", "Pd", "Te", "Te", "Te", "Te", "Te", "Te", "Te", "Te", "Pd", "Pd", "Pd", "Pd", "Te", "Te", "Te", "Te", "Te", "Te", "Te", "Te", "Pd", "Pd", "Pd", "Pd", "Te", "Te", "Te", "Te"], "cartesian_positions_angstrom": [[-6.153, 3.554, -15.753], [-5.367, -0.657, -15.487], [-2.499, 2.309, -15.489], [-2.9, 6.334, -15.491], [-1.54, 4.44, -13.851], [-3.075, -0.004, -13.793], [-0.11, 0.039, -13.676], [-4.59, 2.556, -13.673], [-4.535, -2.599, -13.673], [-5.972, -1.308, -12.289], [-2.039, 6.139, -12.29], [-2.759, 3.157, -12.287], [-6.153, 3.545, -12.273], [-2.886, -1.775, -12.212], [-4.707, 0.715, -12.212], [-1.642, 1.051, -12.209], [-1.569, 6.207, -10.426], [-6.147, -1.746, -10.425], [-3.054, 3.53, -10.425], [-6.155, 3.551, -10.413], [-3.093, -1.765, -10.346], [-4.597, 0.896, -10.345], [-1.542, 0.868, -10.344], [-4.599, 4.429, -9.79], [-6.172, 1.765, -9.79], [-6.154, -3.534, -9.789], [-1.539, 4.44, -9.775], [-4.618, -0.883, -9.725], [-1.544, -0.894, -9.724], [-3.071, 1.774, -9.724], [-6.165, 1.775, -7.895], [-4.61, 4.431, -7.895], [-6.149, -3.544, -7.894], [-1.539, 4.44, -7.884], [-4.617, -0.888, -7.852], [-1.539, -0.891, -7.852], [-3.076, 1.777, -7.851], [-6.154, -5.323, -7.24], [-4.622, 2.661, -7.24], [-4.61, -2.668, -7.24], [-6.159, 0.002, -7.236], [-1.534, 2.668, -7.236], [-3.077, 5.322, -7.236], [-3.077, -0.0, -7.218], [-4.614, -2.667, -5.349], [-6.157, 0.002, -5.347], [-3.078, -0.0, -5.335], [-4.619, 2.664, -5.349], [0.0, 0.002, -5.349], [-1.536, 2.666, -5.346], [-3.078, 5.325, -5.346], [-6.152, -3.553, -4.717], [-1.539, 4.441, -4.717], [-4.617, -0.889, -4.718], [-6.155, 1.777, -4.717], [-1.537, -0.89, -4.718], [-3.077, 1.778, -4.718], [-4.616, 4.439, -4.717], [-6.153, -3.553, -2.831], [-1.538, 4.441, -2.831], [-4.615, -0.888, -2.831], [-6.153, 1.776, -2.831], [-1.538, -0.888, -2.831], [-3.077, 1.776, -2.831], [-4.615, 4.441, -2.831], [-1.538, 0.888, -2.204], [-3.077, 3.553, -2.204], [-6.153, -1.776, -2.204], [-1.538, 6.217, -2.204], [-3.077, -1.776, -2.204], [-4.615, 0.888, -2.204], [-6.153, 3.553, -2.204], [-1.538, 0.888, -0.317], [-3.077, 3.553, -0.317], [-6.153, -1.776, -0.317], [-1.538, 6.217, -0.317], [-3.077, -1.776, -0.317], [-4.615, 0.888, -0.317], [-6.153, 3.553, -0.317], [-4.615, -2.664, 0.314], [-6.153, 0.0, 0.314], [-3.077, 0.0, 0.314], [-4.615, 2.664, 0.314], [0.0, 0.0, 0.314], [-1.538, 2.664, 0.314], [-3.077, 5.329, 0.314], [-4.615, -2.664, 2.206], [-6.153, 0.0, 2.206], [-3.077, 0.0, 2.206], [-4.615, 2.664, 2.206], [0.0, 0.0, 2.206], [-1.538, 2.664, 2.206], [-3.077, 5.329, 2.206], [-1.538, 0.888, 2.831], [-3.077, 3.553, 2.831], [-6.153, -1.776, 2.831], [-1.538, 6.217, 2.831], [-3.077, -1.776, 2.831], [-4.615, 0.888, 2.831], [-6.153, 3.553, 2.831], [-1.538, 0.888, 4.722], [-3.076, 3.554, 4.723], [-6.155, -1.774, 4.725], [-1.54, 6.217, 4.728], [-3.078, -1.774, 4.724], [-4.614, 0.89, 4.725], [-6.154, 3.553, 4.724], [-6.155, -3.552, 5.342], [-1.54, 4.44, 5.352], [-4.616, -0.886, 5.344], [-6.153, 1.776, 5.345], [-1.541, -0.886, 5.346], [-3.074, 1.778, 5.344], [-4.614, 4.442, 5.339], [-6.156, -3.554, 7.235], [-4.61, 4.444, 7.232], [-3.07, 1.779, 7.24], [-4.619, -0.888, 7.244], [-1.543, -0.88, 7.247], [-6.149, 1.776, 7.247], [-1.542, 4.439, 7.261], [-4.616, -2.674, 7.846], [-4.603, 2.67, 7.851], [-7.689, 2.67, 7.855], [-3.085, 0.011, 7.86], [-3.083, 5.34, 7.86], [-6.155, -0.002, 7.861], [-1.533, 2.655, 7.882], [-4.615, -2.685, 9.739], [-4.597, 2.674, 9.748], [-7.681, 2.665, 9.764], [-3.101, 0.02, 9.777], [-1.526, 2.648, 9.804], [-3.085, 5.36, 9.786], [-6.156, -0.008, 9.796], [-4.616, -0.923, 10.342], [-6.132, 1.784, 10.339], [-1.547, -0.837, 10.359], [-1.554, 4.438, 10.368], [-4.616, 4.445, 10.385], [-6.126, -3.567, 10.463], [-3.082, 1.793, 10.47], [-4.594, 4.368, 12.704], [-5.883, -3.74, 12.836], [-3.148, 1.989, 12.837], [-4.611, -1.406, 12.873], [-1.636, -0.191, 12.874], [-5.878, 1.918, 12.876], [-1.894, 4.375, 12.89], [-2.544, -1.834, 15.943], [-5.624, -4.264, 15.798], [-3.285, 2.234, 15.776], [-6.36, -0.407, 16.0], [-4.836, -2.167, 17.313], [-1.759, 0.463, 17.189], [-5.602, 1.852, 17.194], [-2.515, 4.448, 17.275], [-4.058, 0.075, 18.595], [-1.008, 2.656, 18.636], [-4.827, 4.043, 18.637], [-1.736, 6.702, 18.58], [-2.552, -1.753, 21.144], [-5.596, -4.418, 21.185], [-3.246, 2.25, 21.162], [-6.372, -0.369, 21.149], [-4.832, -2.177, 22.517], [-1.756, 0.473, 22.529], [-5.587, 1.807, 22.528], [-2.519, 4.484, 22.507], [-4.058, 0.033, 23.894], [-0.961, 2.74, 23.928], [-4.806, 4.0, 23.923], [-1.795, 6.698, 23.933]]}, "structure_relaxed_in_r2scan": {"lattice_angstrom": [[-1.538, 7.993, 0.0], [-6.153, -5.329, 0.0], [-0.975, 0.077, 41.812]], "species": ["Te", "Te", "Te", "Te", "Pd", "Pd", "Pd", "Pd", "Pd", "Si", "Si", "Si", "Si", "Si", "Si", "Si", "C", "C", "C", "C", "C", "C", "C", "Si", "Si", "Si", "Si", "Si", "Si", "Si", "C", "C", "C", "C", "C", "C", "C", "Si", "Si", "Si", "Si", "Si", "Si", "Si", "C", "C", "C", "C", "C", "C", "C", "Si", "Si", "Si", "Si", "Si", "Si", "Si", "C", "C", "C", "C", "C", "C", "C", "Si", "Si", "Si", "Si", "Si", "Si", "Si", "C", "C", "C", "C", "C", "C", "C", "Si", "Si", "Si", "Si", "Si", "Si", "Si", "C", "C", "C", "C", "C", "C", "C", "Si", "Si", "Si", "Si", "Si", "Si", "Si", "C", "C", "C", "C", "C", "C", "C", "Si", "Si", "Si", "Si", "Si", "Si", "Si", "C", "C", "C", "C", "C", "C", "C", "Si", "Si", "Si", "Si", "Si", "Si", "Si", "C", "C", "C", "C", "C", "C", "C", "Si", "Si", "Si", "Si", "Si", "Si", "Si", "Pd", "Pd", "Pd", "Te", "Te", "Te", "Te", "Te", "Te", "Te", "Te", "Pd", "Pd", "Pd", "Pd", "Te", "Te", "Te", "Te", "Te", "Te", "Te", "Te", "Pd", "Pd", "Pd", "Pd", "Te", "Te", "Te", "Te"], "cartesian_positions_angstrom": [[-6.158, 3.582, -15.689], [-5.384, -0.616, -15.443], [-2.451, 2.336, -15.471], [-2.928, 6.297, -15.467], [-1.532, 4.448, -13.829], [-3.08, 0.002, -13.828], [-0.127, 0.033, -13.667], [-4.589, 2.526, -13.669], [-4.516, -2.575, -13.654], [-5.968, -1.303, -12.281], [-2.045, 6.143, -12.285], [-2.761, 3.161, -12.288], [-6.158, 3.545, -12.288], [-2.885, -1.733, -12.204], [-4.677, 0.702, -12.203], [-1.663, 1.04, -12.211], [-1.572, 6.207, -10.421], [-6.147, -1.743, -10.418], [-3.054, 3.531, -10.422], [-6.154, 3.552, -10.421], [-3.095, -1.759, -10.338], [-4.593, 0.895, -10.337], [-1.544, 0.867, -10.342], [-4.601, 4.432, -9.796], [-6.17, 1.767, -9.796], [-6.154, -3.535, -9.796], [-1.54, 4.441, -9.775], [-4.618, -0.88, -9.716], [-1.544, -0.893, -9.72], [-3.069, 1.776, -9.72], [-6.162, 1.775, -7.893], [-4.61, 4.433, -7.893], [-6.149, -3.545, -7.893], [-1.538, 4.44, -7.881], [-4.618, -0.886, -7.844], [-1.538, -0.892, -7.846], [-3.072, 1.778, -7.846], [-6.152, -5.324, -7.244], [-4.62, 2.662, -7.245], [-4.611, -2.669, -7.244], [-6.16, 0.003, -7.238], [-1.531, 2.667, -7.238], [-3.077, 5.321, -7.238], [-3.076, -0.0, -7.222], [-4.612, -2.668, -5.348], [-6.157, 0.003, -5.344], [-3.076, -0.0, -5.336], [-4.618, 2.664, -5.349], [0.002, 0.003, -5.348], [-1.534, 2.666, -5.345], [-3.078, 5.324, -5.345], [-6.151, -3.553, -4.719], [-1.538, 4.441, -4.718], [-4.616, -0.889, -4.72], [-6.154, 1.778, -4.719], [-1.537, -0.889, -4.72], [-3.076, 1.778, -4.72], [-4.616, 4.438, -4.719], [-6.153, -3.553, -2.831], [-1.538, 4.441, -2.831], [-4.615, -0.888, -2.831], [-6.153, 1.776, -2.831], [-1.538, -0.888, -2.831], [-3.077, 1.776, -2.831], [-4.615, 4.441, -2.831], [-1.538, 0.888, -2.204], [-3.077, 3.553, -2.204], [-6.153, -1.776, -2.204], [-1.538, 6.217, -2.204], [-3.077, -1.776, -2.204], [-4.615, 0.888, -2.204], [-6.153, 3.553, -2.204], [-1.538, 0.888, -0.317], [-3.077, 3.553, -0.317], [-6.153, -1.776, -0.317], [-1.538, 6.217, -0.317], [-3.077, -1.776, -0.317], [-4.615, 0.888, -0.317], [-6.153, 3.553, -0.317], [-4.615, -2.664, 0.314], [-6.153, 0.0, 0.314], [-3.077, 0.0, 0.314], [-4.615, 2.664, 0.314], [0.0, 0.0, 0.314], [-1.538, 2.664, 0.314], [-3.077, 5.329, 0.314], [-4.615, -2.664, 2.206], [-6.153, 0.0, 2.206], [-3.077, 0.0, 2.206], [-4.615, 2.664, 2.206], [0.0, 0.0, 2.206], [-1.538, 2.664, 2.206], [-3.077, 5.329, 2.206], [-1.538, 0.888, 2.831], [-3.077, 3.553, 2.831], [-6.153, -1.776, 2.831], [-1.538, 6.217, 2.831], [-3.077, -1.776, 2.831], [-4.615, 0.888, 2.831], [-6.153, 3.553, 2.831], [-1.538, 0.888, 4.719], [-3.075, 3.553, 4.72], [-6.154, -1.775, 4.722], [-1.539, 6.216, 4.724], [-3.077, -1.775, 4.72], [-4.613, 0.889, 4.721], [-6.154, 3.553, 4.722], [-6.155, -3.552, 5.346], [-1.539, 4.44, 5.353], [-4.616, -0.887, 5.346], [-6.152, 1.775, 5.347], [-1.539, -0.886, 5.347], [-3.073, 1.778, 5.347], [-4.613, 4.442, 5.342], [-6.155, -3.554, 7.234], [-4.61, 4.442, 7.228], [-3.07, 1.78, 7.239], [-4.618, -0.889, 7.236], [-1.541, -0.879, 7.241], [-6.148, 1.775, 7.239], [-1.542, 4.439, 7.254], [-4.614, -2.675, 7.856], [-4.604, 2.67, 7.863], [-7.685, 2.668, 7.866], [-3.086, 0.01, 7.868], [-3.084, 5.34, 7.868], [-6.154, -0.003, 7.867], [-1.532, 2.656, 7.895], [-4.609, -2.686, 9.736], [-4.601, 2.675, 9.753], [-7.676, 2.665, 9.766], [-3.095, 0.018, 9.773], [-1.525, 2.653, 9.809], [-3.085, 5.355, 9.78], [-6.151, -0.011, 9.788], [-4.61, -0.931, 10.344], [-6.128, 1.779, 10.351], [-1.543, -0.843, 10.358], [-1.556, 4.441, 10.374], [-4.613, 4.442, 10.418], [-6.122, -3.562, 10.483], [-3.084, 1.794, 10.481], [-4.597, 4.36, 12.745], [-5.832, -3.798, 12.842], [-3.145, 2.006, 12.844], [-4.644, -1.429, 12.859], [-1.647, -0.185, 12.86], [-5.846, 1.843, 12.883], [-1.941, 4.434, 12.886], [-2.551, -1.868, 15.908], [-5.637, -4.289, 15.766], [-3.287, 2.216, 15.744], [-6.358, -0.41, 15.978], [-4.841, -2.178, 17.285], [-1.773, 0.436, 17.167], [-5.6, 1.85, 17.171], [-2.516, 4.431, 17.248], [-4.071, 0.057, 18.582], [-1.015, 2.629, 18.598], [-4.839, 4.033, 18.6], [-1.737, 6.68, 18.545], [-2.559, -1.737, 21.072], [-5.578, -4.416, 21.175], [-3.217, 2.264, 21.117], [-6.37, -0.351, 21.085], [-4.841, -2.171, 22.46], [-1.759, 0.461, 22.49], [-5.562, 1.804, 22.486], [-2.52, 4.502, 22.454], [-4.06, 0.021, 23.833], [-0.979, 2.737, 23.851], [-4.8, 4.008, 23.856], [-1.783, 6.703, 23.874]]}}, {"contact_face": "(10-10)", "contact_strains_percent": [1.8, 0.8], "area_angstrom2": 65.6, "formula": "C64Pd18Si72Te25", "electron_barrier_eV": 1.01, "hole_barrier_eV": 1.9, "interface_energy_J_per_m2": 1.31, "rough_electron_barrier_at_the_opposite_face_eV": 1.2, "k_mesh": [6, 2, 1], "largest_force_eV_per_angstrom": 0.061, "relaxation_settled": true, "thickest_mixed_layer_angstrom": 0.0, "contact_atoms": 43, "contact_atoms_over_3.6_angstrom_from_the_semiconductors": 27, "structure_from_the_learned_potential": {"lattice_angstrom": [[0.0, 5.329, 0.0], [-12.307, 0.0, 0.0], [0.158, 0.339, 38.669]], "species": ["Te", "Te", "Te", "Te", "Te", "Te", "Pd", "Pd", "Pd", "Pd", "Pd", "Si", "Si", "Si", "Si", "Si", "Si", "Si", "Si", "C", "C", "C", "C", "C", "C", "C", "C", "Si", "Si", "Si", "Si", "Si", "Si", "Si", "Si", "C", "C", "C", "C", "C", "C", "C", "C", "Si", "Si", "Si", "Si", "Si", "Si", "Si", "Si", "C", "C", "C", "C", "C", "C", "C", "C", "Si", "Si", "Si", "Si", "Si", "Si", "Si", "Si", "C", "C", "C", "C", "C", "C", "C", "C", "Si", "Si", "Si", "Si", "Si", "Si", "Si", "Si", "C", "C", "C", "C", "C", "C", "C", "C", "Si", "Si", "Si", "Si", "Si", "Si", "Si", "Si", "C", "C", "C", "C", "C", "C", "C", "C", "Si", "Si", "Si", "Si", "Si", "Si", "Si", "Si", "C", "C", "C", "C", "C", "C", "C", "C", "Si", "Si", "Si", "Si", "Si", "Si", "Si", "Si", "C", "C", "C", "C", "C", "C", "C", "C", "Si", "Si", "Si", "Si", "Si", "Si", "Si", "Si", "Pd", "Pd", "Te", "Pd", "Pd", "Te", "Te", "Te", "Te", "Te", "Te", "Pd", "Pd", "Pd", "Te", "Te", "Te", "Te", "Te", "Te", "Pd", "Pd", "Pd", "Te", "Te", "Te", "Te", "Te", "Te", "Pd", "Pd", "Pd"], "cartesian_positions_angstrom": [[-5.696, 2.199, -13.962], [-1.63, 2.012, -13.87], [-9.896, 1.983, -13.74], [-7.545, 4.43, -12.969], [-11.977, 4.512, -12.847], [-3.543, 4.661, -12.672], [-1.433, 0.718, -11.253], [-9.359, 3.498, -11.189], [-4.778, 2.531, -11.183], [-10.724, 0.858, -11.122], [-5.792, 5.174, -11.101], [-2.87, 2.007, -9.813], [-7.786, 4.678, -9.808], [-0.059, 2.137, -9.8], [-6.452, 1.692, -9.757], [-8.92, 1.66, -9.732], [-11.015, 4.278, -9.729], [-1.779, 4.314, -9.657], [-4.231, 4.292, -9.657], [-3.056, 1.771, -7.903], [-0.012, 1.807, -7.904], [-7.698, 4.43, -7.905], [-6.159, 1.749, -7.881], [-10.784, 4.446, -7.874], [-9.225, 1.783, -7.863], [-4.6, 4.404, -7.828], [-1.541, 4.461, -7.807], [-6.156, 5.302, -7.258], [-0.008, 0.03, -7.249], [-9.233, 0.001, -7.254], [-4.612, 2.627, -7.248], [-10.77, 2.665, -7.248], [-7.689, 2.661, -7.239], [-3.076, 0.008, -7.212], [-1.537, 2.674, -7.216], [-9.233, -0.004, -5.357], [-10.77, 2.665, -5.353], [-6.156, 5.32, -5.358], [-7.69, 2.667, -5.348], [-3.081, 5.337, -5.331], [-4.614, 2.65, -5.352], [0.001, 0.013, -5.353], [-1.54, 2.665, -5.333], [-10.771, 4.443, -4.722], [0.001, 1.781, -4.712], [-7.694, 4.44, -4.718], [-9.23, 1.775, -4.722], [-4.618, 4.434, -4.72], [-6.155, 1.769, -4.72], [-1.537, 4.447, -4.715], [-3.077, 1.777, -4.706], [-10.768, 4.441, -2.831], [0.0, 1.776, -2.831], [-7.692, 4.441, -2.831], [-9.23, 1.776, -2.831], [-4.615, 4.441, -2.831], [-6.153, 1.776, -2.831], [-1.538, 4.441, -2.831], [-3.077, 1.776, -2.831], [0.0, 3.553, -2.204], [-1.538, 0.888, -2.204], [-9.23, 3.553, -2.204], [-10.768, 0.888, -2.204], [-6.153, 3.553, -2.204], [-7.692, 0.888, -2.204], [-3.077, 3.553, -2.204], [-4.615, 0.888, -2.204], [0.0, 3.553, -0.317], [-1.538, 0.888, -0.317], [-9.23, 3.553, -0.317], [-10.768, 0.888, -0.317], [-6.153, 3.553, -0.317], [-7.692, 0.888, -0.317], [-3.077, 3.553, -0.317], [-4.615, 0.888, -0.317], [-9.23, 0.0, 0.314], [-10.768, 2.664, 0.314], [-6.153, 5.329, 0.314], [-7.692, 2.664, 0.314], [-3.077, 5.329, 0.314], [-4.615, 2.664, 0.314], [0.0, 0.0, 0.314], [-1.538, 2.664, 0.314], [-9.23, 0.0, 2.206], [-10.768, 2.664, 2.206], [-6.153, 5.329, 2.206], [-7.692, 2.664, 2.206], [-3.077, 5.329, 2.206], [-4.615, 2.664, 2.206], [0.0, 0.0, 2.206], [-1.538, 2.664, 2.206], [0.0, 3.553, 2.831], [-1.538, 0.888, 2.831], [-9.23, 3.553, 2.831], [-10.768, 0.888, 2.831], [-6.153, 3.553, 2.831], [-7.692, 0.888, 2.831], [-3.077, 3.553, 2.831], [-4.615, 0.888, 2.831], [-0.0, 3.549, 4.73], [-1.535, 0.887, 4.729], [-9.234, 3.554, 4.726], [-10.773, 0.886, 4.728], [-6.152, 3.556, 4.716], [-7.694, 0.89, 4.719], [-3.071, 3.554, 4.724], [-4.611, 0.891, 4.718], [-10.775, 4.441, 5.355], [-0.002, 1.773, 5.362], [-7.692, 4.442, 5.335], [-9.236, 1.776, 5.341], [-4.61, 4.442, 5.334], [-6.151, 1.778, 5.328], [-1.533, 4.441, 5.358], [-3.074, 1.778, 5.347], [-6.15, 1.778, 7.215], [-4.609, 4.443, 7.22], [-7.69, 4.441, 7.229], [-9.238, 1.776, 7.237], [-3.077, 1.782, 7.244], [-1.529, 4.447, 7.261], [-10.779, 4.446, 7.26], [-12.311, 1.775, 7.274], [-7.688, 2.656, 7.824], [-6.14, 5.333, 7.829], [-4.62, 2.673, 7.846], [-9.233, 5.324, 7.85], [-3.076, 5.328, 7.86], [-10.772, 2.672, 7.875], [-1.544, 2.675, 7.881], [-12.309, 5.332, 7.924], [-6.132, 5.328, 9.723], [-7.689, 2.646, 9.729], [-3.084, 5.331, 9.748], [-4.633, 2.675, 9.755], [-9.217, 5.317, 9.756], [-10.761, 2.68, 9.788], [-1.559, 2.684, 9.798], [-12.307, 0.015, 9.882], [-7.66, 4.425, 10.279], [-9.222, 1.763, 10.328], [-3.103, 1.77, 10.338], [-6.154, 1.765, 10.373], [-0.007, 1.831, 10.412], [-4.604, 4.446, 10.426], [-1.582, 4.456, 10.499], [-10.739, 4.45, 10.501], [-6.24, 1.588, 12.702], [-4.62, 4.432, 12.777], [-7.236, 4.214, 12.782], [-1.796, 4.523, 12.834], [-10.438, 4.455, 12.824], [-3.397, 1.572, 12.887], [-9.159, 1.506, 12.886], [-0.01, 2.563, 12.92], [-1.504, 4.742, 15.62], [-5.393, 4.719, 15.596], [-9.759, 4.617, 15.6], [-7.599, 0.723, 16.511], [-11.721, 0.762, 16.621], [-3.481, 0.816, 16.704], [-5.598, 2.232, 17.529], [-9.634, 2.189, 17.5], [-1.422, 2.286, 17.573], [-7.611, 4.846, 19.046], [-11.715, 4.844, 19.097], [-3.518, 4.823, 19.136], [-9.658, 0.936, 20.079], [-1.458, 0.924, 20.11], [-5.579, 0.949, 20.074], [-7.623, 2.361, 21.175], [-11.718, 2.345, 21.204], [-3.518, 2.333, 21.199], [-9.652, 4.972, 22.502], [-1.446, 4.844, 22.49], [-5.55, 4.929, 22.506], [-11.746, 0.974, 23.597], [-3.499, 0.967, 23.6], [-7.623, 1.049, 23.619]]}, "structure_relaxed_in_r2scan": {"lattice_angstrom": [[0.0, 5.329, 0.0], [-12.307, 0.0, 0.0], [0.133, 0.31, 38.692]], "species": ["Te", "Te", "Te", "Te", "Te", "Te", "Pd", "Pd", "Pd", "Pd", "Pd", "Si", "Si", "Si", "Si", "Si", "Si", "Si", "Si", "C", "C", "C", "C", "C", "C", "C", "C", "Si", "Si", "Si", "Si", "Si", "Si", "Si", "Si", "C", "C", "C", "C", "C", "C", "C", "C", "Si", "Si", "Si", "Si", "Si", "Si", "Si", "Si", "C", "C", "C", "C", "C", "C", "C", "C", "Si", "Si", "Si", "Si", "Si", "Si", "Si", "Si", "C", "C", "C", "C", "C", "C", "C", "C", "Si", "Si", "Si", "Si", "Si", "Si", "Si", "Si", "C", "C", "C", "C", "C", "C", "C", "C", "Si", "Si", "Si", "Si", "Si", "Si", "Si", "Si", "C", "C", "C", "C", "C", "C", "C", "C", "Si", "Si", "Si", "Si", "Si", "Si", "Si", "Si", "C", "C", "C", "C", "C", "C", "C", "C", "Si", "Si", "Si", "Si", "Si", "Si", "Si", "Si", "C", "C", "C", "C", "C", "C", "C", "C", "Si", "Si", "Si", "Si", "Si", "Si", "Si", "Si", "Pd", "Pd", "Te", "Pd", "Pd", "Te", "Te", "Te", "Te", "Te", "Te", "Pd", "Pd", "Pd", "Te", "Te", "Te", "Te", "Te", "Te", "Pd", "Pd", "Pd", "Te", "Te", "Te", "Te", "Te", "Te", "Pd", "Pd", "Pd"], "cartesian_positions_angstrom": [[-5.665, 2.15, -13.917], [-1.614, 1.996, -13.798], [-9.889, 1.914, -13.752], [-7.525, 4.349, -13.001], [-11.908, 4.468, -12.874], [-3.532, 4.608, -12.703], [-1.456, 0.657, -11.272], [-9.362, 3.532, -11.144], [-4.751, 2.544, -11.167], [-10.723, 0.837, -11.121], [-5.797, 5.173, -11.114], [-2.828, 2.02, -9.817], [-7.79, 4.722, -9.797], [-0.06, 2.105, -9.807], [-6.422, 1.687, -9.754], [-8.932, 1.676, -9.729], [-11.04, 4.274, -9.721], [-1.828, 4.309, -9.657], [-4.256, 4.328, -9.648], [-3.05, 1.777, -7.905], [-0.012, 1.806, -7.904], [-7.696, 4.44, -7.902], [-6.161, 1.754, -7.876], [-10.788, 4.446, -7.872], [-9.224, 1.788, -7.86], [-4.607, 4.413, -7.82], [-1.547, 4.458, -7.805], [-6.159, 5.31, -7.251], [-0.013, 0.028, -7.254], [-9.235, 0.006, -7.254], [-4.608, 2.633, -7.255], [-10.772, 2.666, -7.248], [-7.69, 2.667, -7.239], [-3.074, 0.012, -7.215], [-1.536, 2.675, -7.212], [-9.233, -0.002, -5.354], [-10.77, 2.666, -5.35], [-6.158, 5.323, -5.352], [-7.688, 2.668, -5.345], [-3.082, 5.338, -5.329], [-4.612, 2.652, -5.352], [0.001, 0.014, -5.352], [-1.539, 2.666, -5.328], [-10.771, 4.444, -4.724], [0.001, 1.78, -4.715], [-7.694, 4.441, -4.72], [-9.23, 1.778, -4.725], [-4.619, 4.436, -4.724], [-6.152, 1.772, -4.723], [-1.538, 4.449, -4.719], [-3.078, 1.778, -4.709], [-10.768, 4.441, -2.831], [0.0, 1.776, -2.831], [-7.692, 4.441, -2.831], [-9.23, 1.776, -2.831], [-4.615, 4.441, -2.831], [-6.153, 1.776, -2.831], [-1.538, 4.441, -2.831], [-3.077, 1.776, -2.831], [0.0, 3.553, -2.204], [-1.538, 0.888, -2.204], [-9.23, 3.553, -2.204], [-10.768, 0.888, -2.204], [-6.153, 3.553, -2.204], [-7.692, 0.888, -2.204], [-3.077, 3.553, -2.204], [-4.615, 0.888, -2.204], [0.0, 3.553, -0.317], [-1.538, 0.888, -0.317], [-9.23, 3.553, -0.317], [-10.768, 0.888, -0.317], [-6.153, 3.553, -0.317], [-7.692, 0.888, -0.317], [-3.077, 3.553, -0.317], [-4.615, 0.888, -0.317], [-9.23, 0.0, 0.314], [-10.768, 2.664, 0.314], [-6.153, 5.329, 0.314], [-7.692, 2.664, 0.314], [-3.077, 5.329, 0.314], [-4.615, 2.664, 0.314], [0.0, 0.0, 0.314], [-1.538, 2.664, 0.314], [-9.23, 0.0, 2.206], [-10.768, 2.664, 2.206], [-6.153, 5.329, 2.206], [-7.692, 2.664, 2.206], [-3.077, 5.329, 2.206], [-4.615, 2.664, 2.206], [0.0, 0.0, 2.206], [-1.538, 2.664, 2.206], [0.0, 3.553, 2.831], [-1.538, 0.888, 2.831], [-9.23, 3.553, 2.831], [-10.768, 0.888, 2.831], [-6.153, 3.553, 2.831], [-7.692, 0.888, 2.831], [-3.077, 3.553, 2.831], [-4.615, 0.888, 2.831], [0.003, 3.548, 4.728], [-1.532, 0.887, 4.725], [-9.233, 3.551, 4.723], [-10.77, 0.884, 4.725], [-6.149, 3.553, 4.712], [-7.691, 0.887, 4.716], [-3.067, 3.553, 4.719], [-4.609, 0.888, 4.714], [-10.772, 4.439, 5.357], [0.003, 1.772, 5.364], [-7.69, 4.438, 5.333], [-9.233, 1.772, 5.343], [-4.607, 4.439, 5.333], [-6.148, 1.776, 5.328], [-1.528, 4.441, 5.356], [-3.07, 1.778, 5.343], [-6.143, 1.77, 7.208], [-4.602, 4.435, 7.215], [-7.683, 4.43, 7.218], [-9.23, 1.765, 7.233], [-3.069, 1.779, 7.231], [-1.52, 4.443, 7.253], [-10.769, 4.44, 7.259], [-12.3, 1.773, 7.268], [-7.68, 2.645, 7.828], [-6.136, 5.324, 7.828], [-4.614, 2.662, 7.848], [-9.22, 5.312, 7.858], [-3.066, 5.326, 7.853], [-10.758, 2.666, 7.885], [-1.536, 2.671, 7.883], [-12.299, 5.331, 7.929], [-6.123, 5.311, 9.711], [-7.672, 2.629, 9.717], [-3.07, 5.327, 9.734], [-4.622, 2.655, 9.747], [-9.195, 5.301, 9.762], [-10.742, 2.668, 9.792], [-1.545, 2.682, 9.79], [-12.29, 0.011, 9.878], [-7.637, 4.4, 10.278], [-9.198, 1.75, 10.33], [-3.09, 1.763, 10.323], [-6.145, 1.738, 10.402], [0.006, 1.826, 10.41], [-4.593, 4.43, 10.388], [-1.567, 4.458, 10.506], [-10.723, 4.443, 10.522], [-6.201, 1.447, 12.759], [-4.538, 4.459, 12.724], [-7.111, 4.042, 12.776], [-1.751, 4.594, 12.862], [-10.429, 4.474, 12.866], [-3.341, 1.584, 12.864], [-9.063, 1.454, 12.88], [-0.005, 2.588, 12.926], [-1.612, 4.841, 15.63], [-5.559, 5.372, 15.322], [-9.85, 4.661, 15.634], [-7.737, 0.772, 16.665], [-11.819, 0.784, 16.69], [-3.568, 0.952, 16.75], [-5.708, 2.219, 17.703], [-9.766, 2.169, 17.672], [-1.474, 2.28, 17.72], [-7.672, 4.831, 19.102], [-11.759, 4.83, 19.131], [-3.546, 4.821, 19.113], [-9.713, 0.901, 20.167], [-1.499, 0.92, 20.143], [-5.612, 0.947, 20.117], [-7.674, 2.35, 21.237], [-11.773, 2.347, 21.242], [-3.548, 2.387, 21.189], [-9.684, 4.922, 22.542], [-1.471, 4.88, 22.49], [-5.534, 4.987, 22.483], [-11.769, 0.942, 23.626], [-3.489, 0.991, 23.617], [-7.633, 0.977, 23.649]]}}], "notes_on_the_results": {"notes": ["the search could add or remove atoms at the chemical potentials given, as if from a reservoir, and the interface energy includes what that gained; had the two crystals been their only source, with pure elements left over, the same cells would give 1.83 J/m², or less if those elements reacted in turn"]}, "run_times": ["structure search with the learned potential PET-MAD, 2 runs (173 to 179 atoms): 728 to 1,263 s each on 16 vCPUs (AMD EPYC).", "r²SCAN relaxation in our DFT code, 2 runs (173 to 179 atoms): 191 to 410 s each on 16 vCPUs (AMD EPYC).", "r²SCAN single point in our DFT code (173 atoms): 716 s on 16 vCPUs (Intel Xeon).", "r²SCAN single point in our DFT code (179 atoms): 155 s on 16 vCPUs (AMD EPYC)."]}